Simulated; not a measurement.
{"formula": "TiSiAs", "space_group": "P4/nmm", "property": "electric field gradients and quadrupole couplings", "method": {"name": "r²SCAN", "program": "dft", "known_error": "In our tests on 74 crystals, 83 quadrupole couplings of various elements lay typically 10% from the measured ones, and within 25% four times in five, though small ones can be far off."}, "notes": ["The gradients are for atoms at rest. Vzz is the tensor's principal value of largest size. A coupling is the size of eQVzz/h, for the isotope's tabulated quadrupole moment Q (Stone, IAEA, INDC(NDS)-0833, 2021)."], "caution": "Some of these results are doubtful; see the notes after them.", "values": {"sites": {"Ti": {"Vzz_1e21_V_per_m2": -0.44, "asymmetry": 0.0, "isotope": "49Ti", "quadrupole_coupling_size_MHz": 2.61, "highest_NQR_line_MHz": 0.56}, "Si": {"Vzz_1e21_V_per_m2": -3.78, "asymmetry": 0.0}, "As": {"Vzz_1e21_V_per_m2": 6.09, "asymmetry": 0.0, "Vzz_axis": "along c (towards a neighbouring Ti)", "isotope": "75As", "quadrupole_coupling_size_MHz": 45.8, "highest_NQR_line_MHz": 22.9}}}, "structure": {"origin_choice": 2, "cell": {"a": 3.465, "c": 7.85}, "sites": [["Ti", "2c", 0.25, 0.25, 0.2607], ["Si", "2a", 0.75, 0.25, 0], ["As", "2c", 0.25, 0.25, 0.6158]], "relaxed_in": "r²SCAN", "starting_structure": "a calculated one from the Alexandria database"}, "ground_state": {"method": "r²SCAN", "program": "dft", "energy_above_hull_meV_per_atom": 50, "magnetic_order": "none"}, "notes_on_the_results": {"notes": ["By Löwdin's projections, As's p orbital along the axis of Vzz holds 1.17 electrons, and the two across it 1.22 each on average. These counts move charge from anions to cations, so they compare only between sites with like neighbours, and to about 0.03 electron. In our tests an imbalance of under 0.2 electron followed the gradient poorly.", "At Ti and Si, a coarser mesh of k-points may change the gradient by up to a quarter, or by 0.04 × 10²¹ V/m² where it is small."]}, "run_times": {"this_property": ["r²SCAN single point with electric field gradients (6 atoms, 4,046 k-points): 6 s on 16 vCPUs (AMD EPYC).", "r²SCAN single point with electric field gradients (6 atoms, 1,960 k-points): 15 s on 4 vCPUs (AMD EPYC).", "r²SCAN single point (6 atoms, 968 k-points): 11 s on 4 vCPUs (AMD EPYC).", "Together these used 3.3 vCPU-minutes."]}}